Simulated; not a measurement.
{"formula": "Cs4TlF5", "space_group": "I4", "property": "orbital make-up of the electronic states", "method": {"name": "r²SCAN, with Löwdin's projections of the states", "program": "our DFT code", "known_error": "In our tests on 61 crystals, our DFT code and VASP agreed within 0.05 eV on a centre and 1 point on a share nine times in ten, but another choice of orbitals often changes a share by 10 to 60% of itself, and typically moves a centre by 0.1 eV, or by 0.3 for an early metal's d and 0.7 for a metal's p."}, "notes": ["Our DFT code projects the states on free atoms' orbitals, made orthogonal by Löwdin's method, and our own script averages over energy, so counts and shares are approximate.", "A shell's centre is the mean energy of the middle 80% of its filled states, over all its element's atoms, and its marks are the means around their 10% and 90% points. Its count includes its share of the bonds, so a formally empty shell has one too.", "What a shell has below the lowest energy that is counted, as in the 2s bands of N, O and F, is left out, so its count can be short.", "Energies are from the valence-band top, and states are counted down to −12 eV, or −17 for Cs 5p and Tl 6s. A shell may have gaps between its marks, so its centre is a mean and needn't be a level. Weight in a distant band can pull a mark far out, and the centre too.", "The shares of the highest filled and the lowest empty state are means over any states that are degenerate with them. Those within 0.3 eV can differ, since a flatter band nearby can outweigh that state.", "The rest of the states lies in shells that aren't named, such as most elements' outer s, or in no orbital, as between the atoms. At the lowest empty state it is so large that the named shells are a poor description. Most metals' empty p shells aren't projected on, so their neighbours' counts and shares take in part of that weight.", "The empty d shell of Cs isn't projected on, so the other atoms' shares take in part of that weight.", "These states are calculated without spin–orbit coupling, which would split Cs 5p and Tl 6p.", "The remaining notes are on the crystal's structure and ground state.", "Without spin–orbit coupling, the gap in r²SCAN of a halide of Tl or Pb is typically about 10% too narrow.", "With spin–orbit coupling a gap in r²SCAN is usually too narrow, so it needn't be nearer the real one than the gap without."], "values": {"filled_shells": {"Cs 5p": {"electrons_per_atom": 5.9, "centre_eV": -6.36, "lower_mark_eV": -6.8, "upper_mark_eV": -5.6}, "Tl 6s": {"electrons_per_atom": 1.8, "centre_eV": -2.52, "lower_mark_eV": -4.0, "upper_mark_eV": -0.1}, "Tl 6p": {"electrons_per_atom": 0.5, "centre_eV": -2.38, "lower_mark_eV": -6.6, "upper_mark_eV": -0.6}, "F 2p": {"electrons_per_atom": 5.8, "centre_eV": -1.59, "lower_mark_eV": -2.6, "upper_mark_eV": -1.1}}, "shares_within_0.3_eV_of_the_valence_band_top_percent": {"F 2p": 57, "Tl 6s": 35, "Tl 6p": 3, "the rest": 5}, "shares_within_0.3_eV_of_the_conduction_band_bottom_percent": {"Tl 6p": 55, "F 2p": 6, "Tl 6s": 1, "the rest": 38}, "shares_of_the_highest_filled_state_percent": {"F 2p": 57, "Tl 6s": 38, "Tl 6p": 3, "the rest": 2}, "shares_of_the_lowest_empty_state_percent": {"Tl 6p": 46, "F 2p": 5, "the rest": 49}}, "structure": {"cell": {"a": 9.288, "c": 6.036}, "sites": [["Cs", "8c", 0.0994, 0.2966, 0], ["Tl", "2a", 0, 0, 0.5167], ["F", "2a", 0, 0, 0.1236], ["F", "8c", 0.0939, 0.2889, 0.4974]], "relaxed_in": "r²SCAN", "starting_structure": "a calculated one from the Alexandria database"}, "ground_state": {"method": "r²SCAN", "program": "our DFT code", "energy_above_hull_meV_per_atom": 12, "magnetic_order": "none"}, "notes_on_the_results": {"notes": ["The highest energy at which Cs 5p holds most of the states is −5.90 eV, and the next band begins 1.85 eV above that."]}, "run_times": {"this_property": ["Our DFT code, r²SCAN single point with density of states (10 atoms, 5×5×5 k-mesh, 11×11×11 k-mesh for the density of states): 54 s on 16 vCPUs (Intel Xeon)."]}}